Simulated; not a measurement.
{"formula": "CrCl3", "space_group": "C2/m", "property": "relaxed structure and ground state", "method": {"name": "vdW-DF2", "program": "VASP 6.6.1", "in_general": "The crystal is relaxed with density functional theory in VASP, a plane-wave PAW code, using vdW-DF2, a nonlocal van der Waals functional, with spin. DFT starts from a learned potential's guess (PET-MAD or PET-OMat) where that lies near the starting structure, and from the starting structure too where the guess goes far. A few collinear magnetic orders are tried wherever a moment survives, and the relaxation keeps the starting symmetry unless such an order lowers it. All this is at 0 K, for perfectly ordered crystals, without zero-point energy, spin–orbit coupling or a Hubbard U. VASP gives the energies, forces and stresses, and our own optimiser moves the atoms and the cell, with the stress corrected for the finite cutoff.", "caveats": ["This functional's exchange is a GGA's, which makes a magnetic insulator's gap far too narrow, or closes it. In our test rev-vdW-DF2 gave NiCl₂ 1.0 eV, where HSE06 gave 4.2.", "An early structure has it in P3₂12. This is the accepted one at room temperature, in C2/m."]}, "notes": ["This functional's exchange is a GGA's, which makes a magnetic insulator's gap far too narrow, or closes it. In our test rev-vdW-DF2 gave NiCl₂ 1.0 eV, where HSE06 gave 4.2."], "caution": "Some of these results are doubtful; see the notes after them.", "structure": {"cell": {"a": 6.153, "b": 10.647, "c": 6.234, "beta": 108.7}, "sites": [["Cr", "4g", 0, 0.1666, 0], ["Cl", "4i", 0.2187, 0, 0.2326], ["Cl", "8j", 0.2519, 0.3226, 0.2298]], "relaxed_in": "vdW-DF2", "starting_structure": "a calculated one from the Materials Project", "before_relaxation": {"space_group": "C2/m", "cell": {"a": 6, "b": 10.383, "c": 6.29, "beta": 107.49}, "sites": [["Cr", "4g", 0, 0.1667, 0], ["Cl", "4i", 0.2135, 0, 0.2234], ["Cl", "8j", 0.2481, 0.3222, 0.2224]]}}, "values": {"volume_Å3_per_atom": 24.18, "density_g_per_cm3": 2.72, "formation_energy_eV_per_atom": -1.428, "band_gap_eV": 1.64, "least_direct_gap_eV": 1.77, "magnetic_order": "ferromagnetic", "net_spin_moment_μB_per_formula_unit": 3.0, "largest_atomic_spin_moment_μB": 2.69}, "notes_on_the_results": {"notes": ["Relaxed CrCl₃: space group C2/m, 8 atoms in the primitive cell, 24.18 Å³ per atom, 2.72 g/cm³", "Neighbours: Cr has 6 Cl at 2.41 Å [CrCl₆ octahedron, angles 85 to 93°]. Cl1 has 2 Cr at 2.41 Å (95° apart). Cl2 has 2 Cr at 2.41 Å (95° apart). The shortest Cr–Cr distance is 3.55 Å.", "The strongest bonds, judged by their lengths, form layers, and the shortest contact between those is Cl–Cl at 3.71 Å.", "DFT ends in this structure both from the starting structure and from a learned potential's guess.", "Formation energy: −1.428 eV per atom, from antiferromagnetic bcc Cr (space group Im-3m) and Cl₂ molecules.", "Magnetism: undecided, since the lowest states are too close to rank with confidence. One has opposed spins and no net moment, and the results here are for another, which is ferromagnetic, with a net moment of 3.00 μB per formula unit (μ₀M = 0.362 T). The moments within atomic spheres, whose radii are about 0.4 of each atom's shortest bond and so grow with it, are Cr 2.69 μB.", "This is the lowest state found from 14 collinear starts. On the structure relaxed from parallel spins, rougher runs with fewer k-points give the states these energies in meV per Cr, by the share of Cr–Cr pairs that are opposed: parallel, 0; none at 3.55 Å, all at 6.23 Å and all at 6.26 Å, 0.0; 1/3 at 3.55 Å, none at 6.23 Å and none at 6.26 Å, +1.3; 1/3 at 3.55 Å, all at 6.23 Å and all at 6.26 Å, +1.5; all at 3.55 Å, none at 6.23 Å and all at 6.26 Å, +3.8. With each relaxed and with the full k-points, the best other state lies within 0.1 meV per Cr of it. The gap depends on the order: in vdW-DF2 and on the same k-points, the other state, with opposed spins and no net moment, has a gap that is 0.19 eV wider. In the rougher runs, an opposed order at +3.8 meV per Cr has a gap in vdW-DF2 that is 0.28 eV wider than parallel spins'. The list leaves out further states, from +1.6 up.", "Band gap (vdW-DF2): 1.64 eV, indirect, from the zone-boundary point k = (0, 1, 0) to a point near k = (0.18, 1, 0.33). Both edges belong to the majority spin. The least direct gap within one spin is 1.77 eV, at a point near k = (0.1, 1, 0.32). Here k is in the reciprocal axes of the conventional cell."]}, "run_times": {"this_calculation": ["VASP, vdW-DF2 single point, 9 runs (8 atoms, light settings): from 30 s (3×3×3 k-mesh) to 78 s (3×3×3 k-mesh, spin-polarised) on 16 vCPUs, summing to 8.2 min.", "VASP, vdW-DF2 single point, 11 runs (spin-polarised, light settings): from 40 s (16 atoms, 12 k-points) to 2.5 min (32 atoms, 6 k-points) on 32 vCPUs, summing to 15 min.", "The learned potential PET-OMat, finite-difference Hessian to precondition DFT's relaxation, 7 runs: from 10 s (8 atoms) to 14 s (32 atoms) on 4 vCPUs (AMD EPYC), summing to 83 s.", "VASP, vdW-DF2 relaxation, 5 runs (8 atoms, spin-polarised): from 3.1 min (3×3×3 k-mesh, 3 steps) to 10 min (3×3×3 k-mesh, 7 steps) on 16 vCPUs (AMD EPYC), summing to 29 min.", "VASP, vdW-DF2 relaxation, 2 runs (spin-polarised, 3 steps): 9.1 min (16 atoms, 64 k-points) and 26 min (32 atoms, 32 k-points) on 32 vCPUs.", "VASP, vdW-DF2 single point with band energies (8 atoms, 128 k-points, bands at 147 k-points, spin-polarised): 6.3 min on 16 vCPUs (AMD EPYC).", "Together these used 39 vCPU-hours."]}}